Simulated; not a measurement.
{"formula": "Ba2Fe2O5", "space_group": "Imma", "property": "orbital make-up of the electronic states", "method": {"name": "r²SCAN+U (U = 2.5 eV on Fe), with Löwdin's projections of the states", "program": "our DFT code", "known_error": "In our tests on eleven compounds of Cr to Ni, VASP's U, which acts on other orbitals than our DFT code's, gave the d states 1 to 9 points more of the valence edge, in one made the lowest empty state another band's, and moved the d states' centre up by up to 0.4 eV and the anion's p down by up to 0.6 in the five where those were compared, while another choice of orbitals often changes a share by 10 to 60% of itself."}, "notes": ["Our DFT code projects the states on free atoms' orbitals, made orthogonal by Löwdin's method, and our own script averages over energy, so counts and shares are approximate.", "A shell's centre is the mean energy of the middle 80% of its filled states, over all its element's atoms, and its marks are the means around their 10% and 90% points. Its count includes its share of the bonds, so a formally empty shell has one too.", "What a shell has below the lowest energy that is counted, as in the 2s bands of N, O and F, is left out, so its count can be short.", "Energies are from the valence-band top, and states are counted down to −12 eV, or −17 for Ba 5p. A shell may have gaps between its marks, so its centre is a mean and needn't be a level. Weight in a distant band can pull a mark far out, and the centre too.", "The U lowers the filled states of the shell that it acts on and raises the empty ones, so these figures depend on its size.", "The shares of the highest filled and the lowest empty state are means over any states that are degenerate with them. Those within 0.3 eV can differ, since a flatter band nearby can outweigh that state.", "The rest of the states lies in shells that aren't named, such as most elements' outer s, or in no orbital, as between the atoms. Most metals' empty p shells aren't projected on, so their neighbours' counts and shares take in part of that weight.", "The empty d shell of Ba is projected on for the shares, and not for the counts.", "The d shell of Ba is wide enough to take in part of the neighbours' states, so its weight in the filled states can be too high.", "These states are calculated without spin–orbit coupling, which would split Ba 5p.", "The remaining notes are on the crystal's structure and ground state.", "In our tests on oxides, the gap in r²SCAN with a U missed measured ones by 0.5 eV on average, and was about as often too wide as too narrow.", "r²SCAN+U can choose the wrong magnetic order, or give one to a crystal that really has none."], "caution": "The crystal's structure or ground state is in some doubt; see the notes after the results.", "structure": {"cell": {"a": 5.795, "b": 15.535, "c": 5.885}, "sites": [["Ba", "8h", 0, 0.1163, 0.5003], ["Fe", "4a", 0, 0, 0], ["Fe", "4e", 0, 0.25, 0.0528], ["O", "4c", 0.25, 0.25, 0.25], ["O", "8g", 0.25, 0.0078, 0.25], ["O", "8h", 0, 0.1375, 0.9451]], "relaxed_in": "r²SCAN+U (U = 2.5 eV on Fe)", "starting_structure": "a calculated one from the Materials Project"}, "values": {"filled_shells": {"Ba 5p": {"electrons_per_atom": 5.9, "centre_eV": -10.85, "lower_mark_eV": -11.3, "upper_mark_eV": -9.5}, "Fe 3d": {"electrons_per_atom": 5.8, "centre_eV": -5.49, "lower_mark_eV": -6.6, "upper_mark_eV": -1.6}, "O 2p": {"electrons_per_atom": 5.3, "centre_eV": -2.29, "lower_mark_eV": -5.3, "upper_mark_eV": -0.8}}, "shares_within_0.3_eV_of_the_valence_band_top_percent": {"O 2p": 82, "Fe 3d": 13, "Ba 5d": 1, "the rest": 4}, "shares_within_0.3_eV_of_the_conduction_band_bottom_percent": {"Fe 3d": 83, "O 2p": 9, "Ba 5d": 4, "the rest": 4}, "shares_of_the_highest_filled_state_percent": {"O 2p": 87, "Fe 3d": 11, "the rest": 3}, "shares_of_the_lowest_empty_state_percent": {"Fe 3d": 69, "Ba 5d": 12, "O 2p": 6, "the rest": 13}}, "ground_state": {"method": "r²SCAN+U", "program": "our DFT code", "energy_above_hull_meV_per_atom": 22, "magnetic_order": "antiferromagnetic"}, "notes_on_the_results": {"notes": ["The highest energy at which Ba 5p holds most of the states is −10.52 eV, and the next band begins 3.55 eV above that.", "The remaining notes are on the crystal's structure and ground state.", "The crystal's relaxation began in space group Ima2 with 18 atoms in the primitive cell, and ended within 0.03 Å of the higher symmetry of space group Imma.", "The crystal lies 22 meV per atom above another structure of this formula, one from the Materials Project in space group P2_1/c."]}, "run_times": {"this_property": ["Our DFT code, r²SCAN+U single point with density of states, 2 runs (36 atoms, 75 k-points, 400-point k-mesh for the density of states, spin-polarised): 14 to 15 min each on 16 vCPUs (AMD EPYC).", "Of these, the runs added for the analysis of the shells (methods run: r²SCAN+U) used 3.7 vCPU-hours.", "Of these, the runs added for the analysis of the band edges (methods run: r²SCAN+U) used 4.1 vCPU-hours.", "A calculation may also rest on runs that weren't added for it."]}}